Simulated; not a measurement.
{"material": "amorphous In₈₈Zn₁₂ oxide", "family": "amorphous oxide semiconductors", "design": {"base": "In", "second": "Zn", "second_percent": 12, "third": null, "third_percent": 0, "fourth": null, "fourth_percent": 0}, "nominal_atomic_percent": {"In": 36.07, "O": 59.02, "Zn": 4.92}, "method": "One cell of this glass, which learned potentials quenched from the melt and DFT then relaxed. One cell's values scatter about the glass's. Springs kept the hot anions from pairing. So fast a quench leaves more disorder than a real glass has, and the composition may really crystallise or unmix. VASP then calculated the cells in r²SCAN+rVV10 at one k-point, without spin. A cell counts as relaxed if no force is over 0.15 eV/Å. A learned potential proposes how the ions follow a strain or a field, and directions in which it slides are pinned. That can leave one cell's modulus a fifth too high. The moduli are Voigt's averages, an upper bound. Neighbours are counted within 1.32 times the cation's usual distance to its three nearest anions, and their means are over the cations. The mean bond length averages each kind of bond's median. The formation energy is from the elements' crystals and molecules, whose runs had their own cutoff and k-meshes, with no correction. The electrons' responses are plain r²SCAN's. ε∞ is from our DFT code, by perturbation theory on a 3×3×3 mesh, with the cells as VASP had relaxed them. The ions' part of κ is VASP's, with Born charges from a finite field at one k-point. The spectrum is VASP's, of independent electrons on a 3×3×3 mesh, with the empty bands raised by HSE06's shift. Tauc's line is fitted where α is 30,000 to 200,000 per cm, and no gap is given where it ends well below the cells' lowest transitions. The index is at 633 nm, from our DFT code's ε∞, with that spectrum's dispersion.", "check_against_measurements": {"summary": "Against measurements on dense films and bulk glasses of oxides and oxynitrides, this method's mean error, and its root-mean-square error in a change, were: density 1% low and 5% (45 cases); Young's modulus 18% low and 21% (29 cases); index 1% high and 3% (34 cases); dielectric constant κ 3% low and 37% (76 cases); Tauc gap 13% low and 23% (31 cases, and 1 with no value). Over amorphous materials of all sorts, they were 1% high and 2% for 50 bond lengths, and 1% high and 13% for 53 coordination numbers. No formation energy or thermal conductivity was compared. Those cases had ε∞ from VASP's finite field at one k-point, so the index and κ with our DFT code's ε∞ haven't been compared with measurements.", "properties": {"density": {"bar": "met", "least_change_taken_as_resolved": "12%"}, "Young's modulus": {"bar": "missed, with an error in a change of 21% (23% among films), against a bar of 11% and 64% for predicting no change", "least_change_taken_as_resolved": "26%"}, "refractive index": {"bar": "missed, with an error in a change of 4.1% among films, against a bar of 3.5% and 19% for predicting no change", "least_change_taken_as_resolved": "7%"}, "dielectric constant κ": {"bar": "missed, with an error in a change of 37% (45% among films), against a bar of 15% and 90% for predicting no change", "least_change_taken_as_resolved": "57%"}, "mean bond length": {"bar": "missed, with an error in a change of 2.7% among films, against a bar of 2% and 22% for predicting no change", "least_change_taken_as_resolved": "4%"}, "mean coordination number": {"bar": "missed, with an error in a change of 13% (15% among films), against a bar of 10% and 69% for predicting no change", "least_change_taken_as_resolved": "17%"}}}, "atoms_in_the_cell": {"In": 36, "O": 59, "Zn": 5}, "density_g_per_cm3": 6.834, "youngs_modulus_gpa": 111.88, "mean_coordination": 5.439, "mean_bond_length_angstrom": 2.144, "formation_energy_ev_per_atom": -1.752, "static_dielectric_constant": 16.834, "refractive_index": 2.232, "bulk_modulus_gpa": 119.172, "shear_modulus_gpa": 41.636, "electronic_dielectric_constant": 4.602, "hse06_gap_between_levels_at_gamma_ev": 2.026, "failures": [], "structure_from_the_learned_potential": {"cubic_cell_side_angstrom": 10.984, "positions_angstrom": {"In": [[0.873, 1.909, 1.983], [2.181, 8.815, 1.849], [4.412, 6.514, 1.419], [10.668, 9.14, 7.693], [3.454, 2.281, 4.715], [9.65, 8.682, 1.071], [9.655, 0.747, 10.321], [6.814, 0.215, 8.591], [8.885, 0.528, 5.903], [1.397, 10.883, 4.84], [0.951, 3.788, 10.292], [1.63, 10.374, 10.129], [8.248, 0.28, 2.126], [3.771, 8.898, 4.551], [4.793, 0.096, 1.001], [1.891, 5.871, 4.079], [7.346, 8.117, 7.122], [5.199, 6.026, 8.546], [2.171, 6.841, 9.895], [0.147, 2.98, 5.184], [6.392, 3.18, 10.639], [3.837, 3.54, 1.76], [10.27, 5.965, 6.652], [6.94, 3.019, 3.328], [9.196, 3.397, 1.013], [10.409, 8.303, 4.405], [5.922, 8.509, 10.243], [5.727, 2.918, 6.933], [6.64, 8.451, 3.044], [5.661, 0.29, 4.218], [8.103, 5.522, 4.531], [4.086, 10.777, 7.412], [4.988, 5.656, 4.987], [8.914, 2.934, 8.163], [3.389, 2.24, 9.665], [9.027, 6.189, 9.683]], "O": [[7.772, 1.043, 4.128], [0.061, 1.346, 3.869], [10.261, 1.916, 6.847], [1.648, 1.473, 0.084], [1.852, 3.168, 8.439], [5.964, 6.554, 6.66], [0.332, 5.799, 10.081], [1.553, 8.573, 8.823], [7.401, 2.208, 1.427], [5.878, 9.265, 4.865], [3.439, 10.97, 3.798], [5.556, 4.685, 1.135], [5.019, 2.249, 3.233], [4.343, 7.074, 10.272], [6.457, 7.54, 1.121], [8.271, 10.069, 7.375], [7.82, 1.736, 9.656], [10.159, 2.779, 9.911], [2.15, 6.837, 1.057], [6.577, 4.075, 5.12], [9.61, 4.399, 5.344], [5.676, 4.034, 8.781], [4.681, 2.047, 0.365], [7.997, 4.602, 10.761], [3.259, 9.886, 0.405], [3.269, 6.967, 5.268], [4.152, 8.27, 2.594], [3.707, 5.303, 3.137], [2.565, 0.501, 8.631], [9.436, 7.573, 8.135], [5.037, 1.474, 8.475], [1.843, 1.666, 5.922], [2.296, 2.957, 3.097], [6.007, 10.491, 10.438], [8.796, 7.272, 5.469], [6.451, 6.47, 3.642], [8.575, 10.197, 0.246], [2.953, 4.083, 10.862], [7.015, 7.132, 9.143], [1.216, 4.74, 5.734], [9.916, 1.354, 1.357], [4.871, 1.165, 5.908], [7.515, 1.806, 7.007], [0.517, 9.462, 0.724], [0.158, 6.597, 3.238], [2.769, 9.617, 6.271], [10.511, 10.106, 5.718], [4.037, 3.938, 6.021], [1.325, 9.11, 3.723], [0.183, 3.965, 1.381], [3.046, 6.147, 8.052], [5.634, 9.436, 7.985], [8.27, 4.534, 2.647], [0.522, 7.581, 6.241], [8.835, 9.148, 2.99], [10.883, 10.912, 8.869], [9.151, 4.922, 8.035], [6.25, 10.484, 2.339], [9.34, 6.717, 0.769]], "Zn": [[2.524, 4.471, 7.172], [0.223, 5.981, 1.324], [2.366, 7.734, 6.98], [7.354, 5.78, 1.338], [1.011, 1.45, 7.776]]}}, "structure_relaxed_by_dft": {"cubic_cell_side_angstrom": 10.95, "positions_angstrom": {"In": [[0.866, 1.891, 1.984], [2.182, 8.792, 1.845], [4.42, 6.489, 1.422], [10.659, 9.105, 7.666], [3.433, 2.284, 4.698], [9.622, 8.65, 1.063], [9.615, 0.734, 10.28], [6.793, 0.21, 8.572], [8.856, 0.525, 5.879], [1.386, 10.838, 4.824], [0.949, 3.78, 10.263], [1.632, 10.348, 10.099], [8.225, 0.274, 2.115], [3.763, 8.869, 4.54], [4.766, 0.113, 1.031], [1.882, 5.852, 4.067], [7.326, 8.089, 7.096], [5.187, 6.017, 8.529], [2.17, 6.808, 9.881], [0.152, 2.964, 5.161], [6.368, 3.17, 10.6], [3.803, 3.536, 1.745], [10.255, 5.931, 6.628], [6.9, 3.024, 3.284], [9.168, 3.379, 0.992], [10.369, 8.273, 4.396], [5.903, 8.503, 10.222], [5.715, 2.914, 6.9], [6.624, 8.423, 3.038], [5.657, 0.291, 4.213], [8.087, 5.498, 4.505], [4.069, 10.741, 7.389], [4.975, 5.636, 4.973], [8.883, 2.929, 8.131], [3.391, 2.247, 9.618], [9.002, 6.181, 9.647]], "O": [[7.749, 1.052, 4.111], [0.04, 1.319, 3.853], [10.227, 1.908, 6.823], [1.669, 1.478, 0.095], [1.842, 3.159, 8.411], [5.946, 6.531, 6.64], [0.324, 5.779, 10.009], [1.558, 8.546, 8.812], [7.371, 2.185, 1.408], [5.869, 9.234, 4.873], [3.421, 10.928, 3.748], [5.555, 4.656, 1.15], [4.985, 2.236, 3.208], [4.329, 7.057, 10.259], [6.457, 7.525, 1.115], [8.231, 10.041, 7.348], [7.794, 1.737, 9.628], [10.137, 2.762, 9.867], [2.124, 6.812, 1.079], [6.555, 4.052, 5.096], [9.576, 4.363, 5.322], [5.637, 4.018, 8.754], [4.65, 2.052, 0.364], [7.977, 4.587, 10.704], [3.258, 9.85, 0.4], [3.265, 6.946, 5.251], [4.159, 8.246, 2.585], [3.697, 5.28, 3.129], [2.56, 0.507, 8.605], [9.407, 7.565, 8.116], [5.031, 1.474, 8.447], [1.833, 1.657, 5.899], [2.256, 2.976, 3.103], [5.98, 10.488, 10.424], [8.765, 7.248, 5.453], [6.431, 6.447, 3.626], [8.533, 10.145, 0.226], [2.952, 4.118, 10.813], [6.995, 7.114, 9.122], [1.206, 4.727, 5.724], [9.891, 1.334, 1.345], [4.843, 1.158, 5.887], [7.488, 1.797, 6.977], [0.513, 9.46, 0.737], [0.128, 6.557, 3.255], [2.741, 9.597, 6.246], [10.478, 10.071, 5.703], [4.02, 3.927, 6.0], [1.314, 9.063, 3.709], [0.187, 3.945, 1.377], [3.046, 6.133, 8.036], [5.595, 9.386, 7.978], [8.267, 4.517, 2.627], [0.532, 7.551, 6.224], [8.808, 9.121, 2.984], [10.852, 10.87, 8.839], [9.106, 4.914, 7.996], [6.238, 10.443, 2.341], [9.318, 6.685, 0.772]], "Zn": [[2.516, 4.466, 7.158], [0.22, 5.954, 1.339], [2.373, 7.711, 6.966], [7.353, 5.77, 1.322], [0.995, 1.444, 7.756]]}}, "run_times": ["melt and quench on the learned potential PET-MAD-S 1.6, 4 runs (100 atoms): 2,881 to 4,192 s each on 16 vCPUs (AMD EPYC, Intel Xeon).", "r²SCAN response to a field in our DFT code, 4 runs (100 atoms): 33 to 39 s each on one H100."]}